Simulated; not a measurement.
{"formula": "Ba8InGa2", "space_group": "C2/m", "property": "relaxed structure and formation energy", "method": {"name": "r²SCAN", "program": "dft", "known_error": "On alloys and other crystals with few anions or none in our tests, it missed measured formation enthalpies by 0.05 eV per atom and volumes by 1.5% on average. Its competing phases and elements may have used any of our builds. Put on one zero, their energies agreed within 0.13 meV per atom in nine of ten, but about one magnetic run in fifty ended in another state."}, "notes": ["A learned potential took the relaxation's first steps, and DFT finished it. No distortion of lower symmetry was looked for, except any that an order of spins or orbitals brings, so the crystal may be unstable against one.", "The hull is built from a list of measured and predicted phases of these elements, in the same method. Most of those were relaxed by a learned potential and then loosely by DFT, which in a few left the potential's cell as it was.", "The states at the Fermi level are averaged over about 0.1 eV.", "A label such as Ba1 counts that element's sites, in the structure's order.", "The formation energy is relative to bcc Ba, tetragonal In and α-Ga.", "Our list of phases has no other structure of this formula, so none was compared."], "caution": "Some of these results are doubtful; see the notes after them.", "structure": {"cell": {"a": 20.917, "b": 5.961, "c": 8.364, "beta": 109.36}, "sites": [["Ba", "4i", 0.1, 0, 0.4526], ["Ba", "4i", 0.1718, 0, 0.9633], ["Ba", "4i", 0.3015, 0, 0.6893], ["Ba", "4i", 0.466, 0, 0.2116], ["In", "2a", 0, 0, 0], ["Ga", "4i", 0.315, 0, 0.3043]], "relaxed_in": "r²SCAN", "before_relaxation": {"source": "a calculated one from the Alexandria database", "space_group": "C2/m", "cell": {"a": 21.014, "b": 6.002, "c": 8.388, "beta": 109.28}, "sites": [["Ba", "4i", 0.0987, 0, 0.4546], ["Ba", "4i", 0.1718, 0, 0.9661], ["Ba", "4i", 0.3019, 0, 0.6876], ["Ba", "4i", 0.4662, 0, 0.2108], ["In", "2a", 0, 0, 0], ["Ga", "4i", 0.3158, 0, 0.3025]]}}, "values": {"formation_energy_eV_per_atom": -0.3, "energy_above_hull_meV_per_atom": 10, "cohesive_energy_eV_per_atom": 2.52, "band_gap_eV": 0.0, "states_at_fermi_level_per_eV_per_atom": 0.52, "unenhanced_sommerfeld_coefficient_mJ_per_K2_per_mol_of_atoms": 1.22, "density_g_per_cm3": 4.57, "volume_Å3_per_atom": 44.72, "magnetic_order": "ferromagnetic", "kind_of_order_is_decided_in_this_method": true, "net_moment_μB_per_formula_unit": 1.01, "dimensions_of_bonding": 3, "is_polar": false, "nearest_neighbours_Å": {"Ba–Ga": 3.32, "Ba–In": 3.65}, "neighbours": {"Ba1": "1 In at 3.67 Å, 2 Ga at 3.71 Å and 9 Ba at 4.02 to 4.61 Å", "Ba2": "3 Ga (1 at 3.38 and 2 at 3.79 Å), 1 In at 3.71 Å and 8 Ba at 4.03 to 4.32 Å", "Ba3": "3 Ga (1 at 3.32 and 2 at 3.86 Å) and 6 Ba (3 at 4.02, 2 at 4.07 and 1 at 4.09 Å)", "Ba4": "1 Ga at 3.49 Å, 2 In at 3.65 Å and 10 Ba at 4.07 to 4.65 Å", "In": "8 Ba (4 at 3.65, 2 at 3.67 and 2 at 3.71 Å) [cube]", "Ga": "9 Ba at 3.32 to 3.86 Å"}, "lowest_mixture_of_other_formulas": [{"formula": "Ba8Ga7", "space_group": "P2_13", "share_of_atoms": 0.39, "formation_energy_eV_per_atom": -0.468, "structure_is_from": "the Materials Project"}, {"formula": "Ba28In11", "space_group": "Imm2", "share_of_atoms": 0.322, "formation_energy_eV_per_atom": -0.395, "structure_is_by_analogy": true}, {"formula": "Ba", "share_of_atoms": 0.288}], "energy_above_that_mixture_meV_per_atom": 10}, "notes_on_the_results": {"notes": ["DFT often gives a metal weak moments that the real one lacks, so this one's may not be real."]}, "run_times": {"relaxation_and_ground_state": ["The learned potential PET-MAD, first guess at the structure, which DFT may not use (11 atoms): 10 s on 4 vCPUs (AMD EPYC).", "r²SCAN single point (11 atoms, 24 k-points, spin-polarised): 28 s on 4 vCPUs (AMD EPYC).", "r²SCAN single point, 11 runs (light settings): from 6 s (11 atoms, 120 k-points) to 2.0 min (22 atoms, 60 k-points, spin-polarised) on 16 vCPUs, summing to 7.4 min.", "r²SCAN relaxation, 4 runs (spin-polarised): from 36 s (11 atoms, 200 k-points, 2 steps) to 7.7 min (44 atoms, 50 k-points, 5 steps) on 16 vCPUs (AMD EPYC), summing to 12 min.", "r²SCAN single point with band energies (11 atoms, 200 k-points, bands at 156 k-points, spin-polarised): 37 s on 16 vCPUs (AMD EPYC).", "Together these used 5.3 vCPU-hours."]}}